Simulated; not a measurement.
{"series": "Ions by the loss of NH2 from MBr(NH2), in the gas", "what_changes": "the central atom, M", "about": "These values are gathered from the members' own records, and the series may have further members that aren't given here. A pair of members is compared in the methods that have both. The methods disagree on it if two put it in opposite orders, each by more than any stated margin, and it's otherwise too close to tell if one is within that margin. Signs are counted likewise. A percentage is null where the mean size is within the margin. Agreement between methods doesn't show that they're right.", "quantities": [{"quantity": "the threshold at 0 K of dissociative attachment, with the electron on what is lost, in eV", "methods_and_checks": ["A threshold is the least energy that an electron has to bring for the parts at rest, with no barrier or resonance calculated, and a negative one means that the step gives out energy. Single points in PySCF, in a triple-zeta basis with diffuse functions (quadruple zeta for CCSD(T)), on ωB97X-D3(BJ) structures, with a shared spin–orbit shift and, unless the value is vertical, zero-point energy. A member may never have been made. Each ion has the lowest form that any start reached. Other isomers weren't searched for, and may lie lower. Thresholds of attachment aren't checked against measurements."], "members": [{"member": "e⁻ + MgBr(NH2) → MgBr + NH2⁻", "ωB97M-V": 2.92, "PBE0-D3(BJ)": 2.78, "r²SCAN-D4": 2.76, "B2GP-PLYP-D3(BJ)": 2.81, "CCSD(T)": 2.85}, {"member": "e⁻ + NiBr(NH2) → NiBr + NH2⁻", "ωB97M-V": 2.27, "PBE0-D3(BJ)": 2.53, "r²SCAN-D4": 2.83, "B2GP-PLYP-D3(BJ)": 1.85, "CCSD(T)": 2.4}, {"member": "e⁻ + SeBr(NH2) → SeBr + NH2⁻", "ωB97M-V": 1.84, "PBE0-D3(BJ)": 1.97, "r²SCAN-D4": 1.89, "B2GP-PLYP-D3(BJ)": 1.83, "CCSD(T)": 1.79}, {"member": "e⁻ + TeBr(NH2) → TeBr + NH2⁻", "ωB97M-V": 1.6, "PBE0-D3(BJ)": 1.72, "r²SCAN-D4": 1.64, "B2GP-PLYP-D3(BJ)": 1.61, "CCSD(T)": 1.57}], "agreement": {"margin": 0.05, "all methods": {"on_each_member's_sign": {"agree": 4, "disagree": 0}, "on_each_pair's_order": {"agree": 4, "disagree": 1, "too_close_to_tell": 1}}, "PBE0-D3(BJ) against ωB97M-V": {"on_each_member's_sign": {"agree": 4, "disagree": 0}, "on_each_pair's_order": {"agree": 6, "disagree": 0}, "mean_difference": 0.0925, "mean_absolute_difference_as_percent_of_the_mean_size": 7.5, "mean_absolute_difference_in_changes_between_members_as_percent_of_their_mean_size": 27.6}, "r²SCAN-D4 against ωB97M-V": {"on_each_member's_sign": {"agree": 4, "disagree": 0}, "on_each_pair's_order": {"agree": 5, "disagree": 1}, "mean_difference": 0.122, "mean_absolute_difference_as_percent_of_the_mean_size": 9.4, "mean_absolute_difference_in_changes_between_members_as_percent_of_their_mean_size": 49.4}, "B2GP-PLYP-D3(BJ) against ωB97M-V": {"on_each_member's_sign": {"agree": 4, "disagree": 0}, "on_each_pair's_order": {"agree": 5, "disagree": 0, "too_close_to_tell": 1}, "mean_difference": -0.132, "mean_absolute_difference_as_percent_of_the_mean_size": 6.4, "mean_absolute_difference_in_changes_between_members_as_percent_of_their_mean_size": 31.7}, "CCSD(T) against ωB97M-V": {"on_each_member's_sign": {"agree": 4, "disagree": 0}, "on_each_pair's_order": {"agree": 6, "disagree": 0}, "mean_difference": -0.005, "mean_absolute_difference_as_percent_of_the_mean_size": 3.2, "mean_absolute_difference_in_changes_between_members_as_percent_of_their_mean_size": 14.1}}}, {"quantity": "the threshold at 0 K of dissociative ionisation, in eV", "methods_and_checks": ["A threshold is the least energy that an electron has to bring for the parts at rest, with no barrier or resonance calculated, and a negative one means that the step gives out energy. Single points in PySCF, in a triple-zeta basis with diffuse functions (quadruple zeta for CCSD(T)), on ωB97X-D3(BJ) structures, with a shared spin–orbit shift and, unless the value is vertical, zero-point energy. A member may never have been made. Each ion has the lowest form that any start reached. Other isomers weren't searched for, and may lie lower. The check that follows covers only the members that are marked as within it. On 16 measured thresholds of dissociative ionisation (of halomethanes, three hydrides and three carbonyls), ωB97M-V is off by a mean of 0.25 eV (2.1%), which passes the limit of 3% that was set beforehand, as do its trends."], "members": [{"member": "e⁻ + MgBr(NH2) → MgBr⁺ + NH2 + 2 e⁻", "ωB97M-V": 11.12, "PBE0-D3(BJ)": 11.03, "r²SCAN-D4": 10.99, "B2GP-PLYP-D3(BJ)": 11.1, "CCSD(T)": 11.18}, {"member": "e⁻ + NiBr(NH2) → NiBr⁺ + NH2 + 2 e⁻", "note": "The methods disagree on the spin of NiBr⁺: the singlet is lower in B2GP-PLYP-D3(BJ), by up to 0.05 eV. The relaxed NiBr⁺ is taken as the triplet in every method.", "ωB97M-V": 11.96, "PBE0-D3(BJ)": 11.9, "r²SCAN-D4": 11.91, "B2GP-PLYP-D3(BJ)": 12.05, "CCSD(T)": 12.19}, {"member": "e⁻ + SeBr(NH2) → SeBr⁺ + NH2 + 2 e⁻", "ωB97M-V": 11.64, "PBE0-D3(BJ)": 11.57, "r²SCAN-D4": 11.43, "B2GP-PLYP-D3(BJ)": 11.52, "CCSD(T)": 11.63}, {"member": "e⁻ + TeBr(NH2) → TeBr⁺ + NH2 + 2 e⁻", "ωB97M-V": 10.99, "PBE0-D3(BJ)": 10.91, "r²SCAN-D4": 10.76, "B2GP-PLYP-D3(BJ)": 10.88, "CCSD(T)": 10.97}], "agreement": {"margin": 0.05, "all methods": {"on_each_member's_sign": {"agree": 4, "disagree": 0}, "on_each_pair's_order": {"agree": 6, "disagree": 0}}, "PBE0-D3(BJ) against ωB97M-V": {"on_each_member's_sign": {"agree": 4, "disagree": 0}, "on_each_pair's_order": {"agree": 6, "disagree": 0}, "mean_difference": -0.075, "mean_absolute_difference_as_percent_of_the_mean_size": 0.7, "mean_absolute_difference_in_changes_between_members_as_percent_of_their_mean_size": 2.9}, "r²SCAN-D4 against ωB97M-V": {"on_each_member's_sign": {"agree": 4, "disagree": 0}, "on_each_pair's_order": {"agree": 6, "disagree": 0}, "mean_difference": -0.155, "mean_absolute_difference_as_percent_of_the_mean_size": 1.4, "mean_absolute_difference_in_changes_between_members_as_percent_of_their_mean_size": 18.1}, "B2GP-PLYP-D3(BJ) against ωB97M-V": {"on_each_member's_sign": {"agree": 4, "disagree": 0}, "on_each_pair's_order": {"agree": 6, "disagree": 0}, "mean_difference": -0.04, "mean_absolute_difference_as_percent_of_the_mean_size": 0.7, "mean_absolute_difference_in_changes_between_members_as_percent_of_their_mean_size": 21.0}, "CCSD(T) against ωB97M-V": {"on_each_member's_sign": {"agree": 4, "disagree": 0}, "on_each_pair's_order": {"agree": 6, "disagree": 0}, "mean_difference": 0.065, "mean_absolute_difference_as_percent_of_the_mean_size": 0.7, "mean_absolute_difference_in_changes_between_members_as_percent_of_their_mean_size": 23.9}}}, {"quantity": "the threshold at 0 K of dissociative attachment, with the electron on what remains, in eV", "methods_and_checks": ["A threshold is the least energy that an electron has to bring for the parts at rest, with no barrier or resonance calculated, and a negative one means that the step gives out energy. Single points in PySCF, in a triple-zeta basis with diffuse functions (quadruple zeta for CCSD(T)), on ωB97X-D3(BJ) structures, with a shared spin–orbit shift and, unless the value is vertical, zero-point energy. A member may never have been made. Each ion has the lowest form that any start reached. Other isomers weren't searched for, and may lie lower. Thresholds of attachment aren't checked against measurements."], "members": [{"member": "e⁻ + MgBr(NH2) → MgBr⁻ + NH2", "ωB97M-V": 1.89, "PBE0-D3(BJ)": 1.74, "r²SCAN-D4": 1.84, "B2GP-PLYP-D3(BJ)": 1.91, "CCSD(T)": 1.9}, {"member": "e⁻ + NiBr(NH2) → NiBr⁻ + NH2", "note": "The methods disagree on the spin of NiBr⁻: the singlet is lower in B2GP-PLYP-D3(BJ), by up to 0.55 eV. The relaxed NiBr⁻ is taken as the triplet in every method. In B2GP-PLYP-D3(BJ), NiBr⁻ slid away from the electronic state that it started in.", "ωB97M-V": 1.59, "PBE0-D3(BJ)": 1.63, "r²SCAN-D4": 1.7, "B2GP-PLYP-D3(BJ)": 1.87, "CCSD(T)": 1.78}, {"member": "e⁻ + SeBr(NH2) → SeBr⁻ + NH2", "ωB97M-V": 0.1, "PBE0-D3(BJ)": 0.16, "r²SCAN-D4": 0.08, "B2GP-PLYP-D3(BJ)": 0.09, "CCSD(T)": 0.05}, {"member": "e⁻ + TeBr(NH2) → TeBr⁻ + NH2", "ωB97M-V": -0.05, "PBE0-D3(BJ)": -0.01, "r²SCAN-D4": -0.08, "B2GP-PLYP-D3(BJ)": -0.03, "CCSD(T)": -0.06}], "agreement": {"margin": 0.05, "all methods": {"on_each_member's_sign": {"agree": 2, "disagree": 0, "too_close_to_tell": 2}, "on_each_pair's_order": {"agree": 5, "disagree": 0, "too_close_to_tell": 1}}, "PBE0-D3(BJ) against ωB97M-V": {"on_each_member's_sign": {"agree": 3, "disagree": 0, "too_close_to_tell": 1}, "on_each_pair's_order": {"agree": 6, "disagree": 0}, "mean_difference": -0.0025, "mean_absolute_difference_as_percent_of_the_mean_size": 8.0, "mean_absolute_difference_in_changes_between_members_as_percent_of_their_mean_size": 8.6}, "r²SCAN-D4 against ωB97M-V": {"on_each_member's_sign": {"agree": 3, "disagree": 0, "too_close_to_tell": 1}, "on_each_pair's_order": {"agree": 6, "disagree": 0}, "mean_difference": 0.0025, "mean_absolute_difference_as_percent_of_the_mean_size": 5.8, "mean_absolute_difference_in_changes_between_members_as_percent_of_their_mean_size": 6.7}, "B2GP-PLYP-D3(BJ) against ωB97M-V": {"on_each_member's_sign": {"agree": 3, "disagree": 0, "too_close_to_tell": 1}, "on_each_pair's_order": {"agree": 5, "disagree": 0, "too_close_to_tell": 1}, "mean_difference": 0.0775, "mean_absolute_difference_as_percent_of_the_mean_size": 9.1, "mean_absolute_difference_in_changes_between_members_as_percent_of_their_mean_size": 11.9}, "CCSD(T) against ωB97M-V": {"on_each_member's_sign": {"agree": 2, "disagree": 0, "too_close_to_tell": 2}, "on_each_pair's_order": {"agree": 6, "disagree": 0}, "mean_difference": 0.035, "mean_absolute_difference_as_percent_of_the_mean_size": 7.2, "mean_absolute_difference_in_changes_between_members_as_percent_of_their_mean_size": 10.1}}}]}